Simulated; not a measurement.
{"formula": "Ca2AlNbO6", "space_group": "P2_1/c", "property": "electronic permittivity and Born charges", "method": {"name": "HSE06 perturbation theory, with the ions held, on the structure from r²SCAN", "program": "dft", "known_error": "In our tests of HSE06 on 19 crystals without moments, the electronic permittivity was typically 2% from the measured one, and at worst 35% too low."}, "notes": ["The indices and the reflectance, at normal incidence, hold well below the gap and above the vibrations, and the polarisability is by Clausius and Mossotti's relation. A single permittivity is a mean over directions, and the single index and the reflectance follow from the mean electronic permittivity. The principal indices are listed lowest first, and the birefringence is their spread.", "Tensors have x along a and y in the plane of a and b, and a Born tensor is that of the atom at its site's listed position, with a row for each direction of the field. An element's sites are numbered in the structure's order.", "The structure's stability wasn't tested in HSE06.", "The remaining notes are on the crystal's structure and ground state.", "In a wide-gap oxide of Ti, V, Nb, Ta, Mo or W, the gap in r²SCAN is typically 0 to 15% below the measured edge of absorption, by our tests."], "structure": {"cell": {"a": 5.36, "b": 5.425, "c": 9.296, "beta": 125.08}, "sites": [["Ca", "4e", 0.2414, 0.0368, 0.749], ["Al", "2a", 0, 0, 0], ["Nb", "2d", 0.5, 0, 0.5], ["O", "4e", 0.1698, 0.2171, 0.4626], ["O", "4e", 0.2449, 0.7085, 0.462], ["O", "4e", 0.3171, 0.0164, 0.2449]], "relaxed_in": "r²SCAN", "starting_structure": "a calculated one from the Open Quantum Materials Database"}, "values": {"electronic_permittivity": 4.01, "refractive_index": 2.0, "principal_refractive_indices": [1.996, 2.002, 2.01], "birefringence": 0.014, "reflectance_below_the_gap": 0.112, "electronic_polarisability_Å3_per_formula_unit": 13.2, "electronic_permittivity_tensor": [[4.02, 0, 0.03], [0, 4.01, 0], [0.03, 0, 4.0]], "born_charges_e": [{"site": "Ca", "mean": 2.44, "tensor": [[2.48, 0.11, 0.11], [0.12, 2.43, 0.04], [-0.08, 0.13, 2.43]]}, {"site": "Al", "mean": 3.93, "tensor": [[3.89, 0.29, -0.4], [-0.25, 3.96, 0.01], [0.36, 0.09, 3.93]]}, {"site": "Nb", "mean": 6.23, "tensor": [[6.27, 0.19, 0.25], [-0.03, 6.19, -0.1], [-0.08, -0.06, 6.24]]}, {"site": "O1", "mean": -2.5, "tensor": [[-3.05, 0.9, -0.16], [0.96, -2.58, 0.2], [-0.21, 0.09, -1.87]]}, {"site": "O2", "mean": -2.51, "tensor": [[-2.55, -0.95, -0.2], [-0.95, -3.12, -0.3], [-0.23, -0.21, -1.87]]}, {"site": "O3", "mean": -2.51, "tensor": [[-1.96, 0, 0.33], [0.09, -1.8, 0.09], [0.38, 0.14, -3.77]]}]}, "ground_state": {"method": "r²SCAN", "program": "dft", "energy_above_hull_meV_per_atom": 0, "magnetic_order": "none"}, "notes_on_the_results": {"notes": ["The field's k-mesh was a little too coarse. So the response is corrected by two thirds of the change that r²SCAN shows from that mesh to a converged one, since HSE06's electronic permittivity changed by about that share in our tests. Uncorrected, its mean is 3.97."]}, "run_times": {"this_property": ["HSE06 single point (20 atoms, 12 k-points): 15 s on 16 vCPUs (AMD EPYC).", "HSE06 DFPT permittivity and Born charges with their ground state (20 atoms, 12 k-points): 3.0 min on 16 vCPUs (AMD EPYC).", "r²SCAN DFPT permittivity and Born charges with their ground state, 2 runs (20 atoms): 20 s (12 k-points) and 58 s (36 k-points, 144-point k-mesh for the field's response in a reduced basis) on 16 vCPUs (AMD EPYC).", "Together these used 73 vCPU-minutes."]}}